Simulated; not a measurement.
{"material": "amorphous Si₇₅P₁₁Mg₈K₆ oxide", "nominal_atomic_percent": {"K": 2.08, "Mg": 2.77, "O": 65.34, "P": 3.81, "Si": 26.0}, "how_its_cells_were_made": "The learned potential PET-MAD-S 1.6 cooled 6 melts of about 100 atoms (starting temperature 4200 to 4500 K) at 93 to 99 K/ps, with its pressure corrected to DFT's, to 45% of their starting temperature, and then to 300 K in a few ps. VASP, in r²SCAN+rVV10 without spin, then relaxed each glass's atoms and volume at 0 K. Springs kept the hot anions from pairing. So fast a quench leaves more disorder than a real glass has, and the composition may really crystallise or unmix.", "cells": 6, "density": {"method": "The volume that VASP's r²SCAN+rVV10 gave after the learned potential's quench.", "known_error": "It was 4% from the measured density (root mean square) in 45 oxide glasses and dense films.", "g_per_cm3": 2.29}, "thermal_conductivity": {"method": "Calculated by the harmonic theory of Allen and Feldman, in r²SCAN+rVV10 without spin, by our plane-wave PAW DFT code. That relaxed each cell's atoms again at its volume, to 0.003 eV/Å, and found its force constants by perturbation theory, at 500 eV and Γ. They were interpolated to 4×4×4 wavevectors, with the long-ranged forces of the Born charges. A mode's diffusivity sums its couplings to the others by the heat flux, and we gave that sum's delta function a Gaussian's standard deviation of 1.5 meV, which is four spacings of the lower half of the modes. The modes have Bose–Einstein statistics, and the structure is frozen at every temperature. Anharmonicity, the long free paths of sound waves, any electrons' heat and a film's interfaces are left out.", "known_error": "It usually reads low, and it failed its check on films. For about 55 bulk oxide glasses at room temperature, it gave a median 0.8 of the measured value, and 0.65 to 1.1 for eight in ten. About a quarter of those were measured as diffusivities, which we multiplied by our own heat capacities. For 19 oxide and nitride films the median was 0.8 too, but that range was 0.5 to 1.6, and it predicted the changes between one laboratory's films no better than assuming none. In–Zn and In–Ga–Zn oxides read 0.45 to 0.75, and no oxide of Hf or Zr could be checked. Other temperatures are nearly unchecked, and the cold values can be much lower still, as Si₃N₄'s was at 100 K.", "numerical_tests": "In tests on three to fourteen oxide cells each, other k-points, a higher cutoff or HSE06 moved the value at 300 K by under 2%. Twice the atoms moved Al₂O₃'s by 2%, and SiO₂'s by −1 ± 8%. VASP's force constants, with our own sum, agreed within 3% in two cells.", "at_300_k_w_per_m_k": 0.824, "its_standard_error_over_the_cells": 0.02, "by_cell_at_300_k_w_per_m_k": {"1": 0.802, "2": 0.844, "3": 0.764, "4": 0.834, "5": 0.789, "6": 0.913}, "thermal_diffusivity_at_300_k_mm2_per_s": 0.487, "by_temperature_w_per_m_k": {"100 K": 0.417, "150 K": 0.574, "200 K": 0.684, "250 K": 0.764, "300 K": 0.824, "400 K": 0.908, "500 K": 0.96, "600 K": 0.995}}, "minimum_thermal_conductivity": {"method": "Cahill and Pohl's formula, for comparison, with the speeds of sound from Voigt's averages of VASP's r²SCAN+rVV10 elastic constants. For those a learned potential proposed how the ions follow a strain.", "known_error": "For about 75 oxides and nitrides, the value at 300 K was a median 1.0 times the measured one, and 0.7 to 1.6 for eight in ten. Such cells' Young's moduli average about a fifth under the measured ones, so the speeds are probably a tenth low.", "longitudinal_and_transverse_speeds_km_per_s": [5.49, 3.24], "at_300_k_w_per_m_k": 0.97, "at_high_temperature_w_per_m_k": 1.1}, "thermodynamics": {"method": "Our harmonic sums over the same r²SCAN+rVV10 modes of our DFT code, at constant volume.", "known_error": "They weren't checked against measurements. They leave out anharmonicity, expansion, the glass transition and the configurational entropy.", "heat_capacity_j_per_g_k": {"100 K": 0.278, "150 K": 0.426, "200 K": 0.55, "250 K": 0.653, "300 K": 0.74, "400 K": 0.873, "500 K": 0.963, "600 K": 1.03}, "vibrational_entropy_at_300_k_j_per_k_and_mole_of_atoms": 15.1, "zero_point_energy_mev_per_atom": 101.0}, "vibrations": {"method": "Our sums over the same harmonic r²SCAN+rVV10 modes and Allen–Feldman diffusivities of our DFT code, with the cells pooled. A participation ratio is 1 where all atoms share a mode's energy equally.", "known_error": "They weren't checked against measurements. In four cells of various glasses, VASP's wavenumbers agreed within about 5 cm⁻¹ (root mean square). So small a cell describes the lowest band poorly, and overstates a localised mode's participation ratio.", "columns": ["per cent of the modes", "their mean diffusivity in mm²/s", "per cent of the conductivity at 300 K", "their mean participation ratio at Γ", "per cent of the infrared intensity at Γ, by the Born charges of every cell"], "by_wavenumber_per_cm": {"0 to 100": [7.5, 0.791, 19.8, 0.34, 0.2], "100 to 200": [12.0, 0.691, 27.0, 0.44, 0.6], "200 to 300": [11.7, 0.544, 19.2, 0.46, 1.2], "300 to 400": [12.7, 0.431, 14.7, 0.47, 3.9], "400 to 500": [11.5, 0.328, 8.9, 0.45, 10.8], "500 to 600": [6.3, 0.255, 3.2, 0.36, 4.0], "600 to 700": [5.0, 0.305, 2.4, 0.36, 2.7], "700 to 800": [6.3, 0.261, 2.1, 0.29, 4.3], "800 to 900": [5.5, 0.133, 0.8, 0.19, 6.5], "900 to 1000": [3.2, 0.063, 0.1, 0.08, 12.9], "1000 to 1100": [8.2, 0.18, 0.8, 0.19, 36.4], "1100 to 1200": [7.2, 0.262, 0.8, 0.22, 12.0], "1200 to 1300": [2.4, 0.164, 0.1, 0.08, 3.7], "1300 to 1400": [0.5, 0.038, 0.0, 0.03, 0.8]}}, "dielectric_response": {"method": "Perturbation theory in r²SCAN+rVV10 by our DFT code, on a shifted 2×2×2 mesh, with the ions' part from the harmonic modes at Γ. One soft mode can dominate that part in a cell, so these are medians over every cell.", "known_error": "These weren't themselves checked against measurements. In 356 oxide cells both constants were a median 2% above those of a method in VASP, whose static constant erred by about 25% against measured oxides. That one was 1.6 to 1.8 times too high for five of nine films with much La or Zr, and only 0.4 to 0.6 of the four highest measured constants, those of Nb₂O₅, SrTa₂O₆, LaLuO₃ and a bismuth borate.", "electronic_dielectric_constant": 2.18, "static_dielectric_constant": 4.58, "mean_born_charges_e": {"K": 1.19, "Mg": 1.98, "O": -1.59, "P": 3.37, "Si": 3.18}}, "run_times": ["r²SCAN+rVV10 relaxation, perturbation theory with a field and Allen–Feldman sums in our DFT code, 6 runs (99 to 101 atoms): 445 to 672 s each on 16 vCPUs (AMD EPYC, Intel Xeon)."]}